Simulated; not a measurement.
{"material": "amorphous SiO₂/largely crystalline HfO₂ with an oxide layer of 50% Sc and 50% V", "family": "dipole layers between amorphous silica and largely crystalline hafnia", "design": {"dopant": "Sc", "codopant": "V", "share": 50}, "added_cations_1e14_per_cm2": {"Sc": 3.63, "V": 3.63}, "method": "Learned potentials made this structure. NEP89 quenched the two films, and PET-MAD relaxed them, and then, with every mass set to 25 u, melted the middle of the stack at 5000 K, held it at 3200 K for 4.5 ps, cooled it to 1400 K in 9 ps and then to 100 K, and relaxed it. r²SCAN at 500 eV (PAW, Γ point, dipole correction) then relaxed it for up to 12 steps, towards 0.12 eV/Å. Atoms tagged 0 stayed where the potentials put them, and those tagged 2 moved as one body. The undoped stacks' and crystalline oxides' values were calculated beforehand in the DFT code, with the same PAW files. A threshold shift is the vacuum step of a blank, which is the same stack with a layer of HfO₂, less this stack's.", "check_against_measurements": "This method missed its check: for six elements, differences between mean shifts were 0.32 V off, where 0.25 was allowed and predicting no change gives 0.44. That supports a large change's direction, and not its size. The other quantities are unchecked. Measured with Sc alone, in other stacks: −0.05 V for a whole film of its oxide, with fixed charge taken out (Adachi et al., ECS Transactions 11(4), 157, 2007). No measured shift was compared for V.", "limits": "There is no silicon channel, gate metal or fixed charge, and the layer was put at the interface by hand. The potentials have no explicit long-range electrostatics. PET-MAD's energies favour large dipoles more than r²SCAN's do, so it probably exaggerates differences between layers. The slab's free faces can set its gap. The melt's height is fixed by an assumed volume for each oxide, which the added thickness mostly repeats.", "note": "This is one small glass. Its step scatters from glass to glass by 0.6 to 1.2 V, depending on the layer, so only the mean of many is a prediction. A state's shares are as the DFT code divides it among the atoms, and another division would give other shares.", "zero_of_the_shifts": "The blank only adds HfO₂ to HfO₂, which should shift nothing, yet its vacuum step lies 0.26 ± 0.05 V from that of the stack with no layer, for an unknown cause. So the zero of these shifts is unsure by about that much, and those from the blank were mostly more negative than the measured ones. This layer's mean shift is negative from the blank and positive from the stack with no layer, so the calculation doesn't show which way it moves a threshold.", "threshold_shift_of_all_cells_V": {"mean": -0.174, "standard_error": 0.071, "cells": 126, "mean_from_the_stack_with_no_layer": 0.092}, "r2SCAN": {"vacuum_step_hafnia_less_silica_eV": -0.56, "slab_gap_eV": 1.414, "highest_filled_state_shares": {"O": 0.93, "Si": 0.0, "Hf": 0.05, "Sc": 0.01, "V": 0.0}, "lowest_empty_state_shares": {"O": 0.29, "Si": 0.02, "Hf": 0.0, "Sc": 0.0, "V": 0.69}, "threshold_shift_V": -1.269, "largest_force_left_eV_per_angstrom": 0.102, "dopants": {"Sc": {"effective_coordination_number": 4.69, "oxygen_bond_angstrom": 2.064, "share_of_its_oxygens_on_Si": 0.28, "share_of_its_oxygens_on_Hf": 0.5}, "V": {"effective_coordination_number": 3.87, "oxygen_bond_angstrom": 1.702, "share_of_its_oxygens_on_Si": 0.27, "share_of_its_oxygens_on_Hf": 0.4}}, "Si_O_Si_bridges": 43, "oxygens_on_one_Si": 10, "O_O_bonds": 0}, "structure_from_the_learned_potentials": {"cell_angstrom": [10.5, 10.5, 29.0], "elements": "O O Si O O Si O O O O Si Si O Si O O Si Si Si O Si O O O Si Si O O O O Si Si O O O O Si O O O O O Si O Si Si O Si O O O O Si O O O O O O O O Si O Si Si Si O O Si O O O O O Hf O O O O O O Hf Hf Hf Hf O Hf Hf O O O O O O O Hf O Hf O O O O O O Hf O Hf Hf O O Hf O Hf O O O O O Hf Hf Hf O O Hf O O O Hf O O O Hf Hf O O Hf O O O O Hf Hf O O O O Sc O O O Sc O V Sc O O Sc O O O O V V O O O O V", "tags": "100111001101111001110010100101000110100000010100001100010110011111110101211221212111122111112222212112211222112221221111111122221112212212112222111111111111111111111111", "positions_angstrom": [[10.344, 5.472, 11.291], [4.109, 6.675, 7.313], [1.584, 4.051, 7.837], [9.241, 9.767, 12.282], [5.786, 4.158, 11.23], [1.228, 5.718, 10.516], [2.352, 7.379, 5.56], [8.678, 5.124, 7.454], [2.565, 1.781, 9.891], [8.678, 3.491, 9.504], [1.629, 8.667, 6.281], [8.887, 5.216, 11.879], [7.272, 5.907, 15.76], [2.247, 8.278, 9.379], [6.723, 10.461, 12.163], [1.655, 8.47, 7.907], [7.398, 9.168, 8.37], [4.355, 7.662, 11.272], [8.102, 10.278, 11.293], [1.452, 0.48, 12.121], [3.836, 0.393, 6.138], [2.869, 3.189, 7.369], [3.578, 7.206, 12.626], [0.127, 3.354, 7.672], [2.398, 4.342, 12.822], [7.943, 5.652, 6.09], [7.91, 9.407, 5.27], [2.628, 9.816, 9.726], [6.96, 10.434, 7.449], [1.167, 7.298, 10.114], [5.672, 6.67, 7.733], [6.789, 10.482, 5.829], [5.194, 10.15, 5.588], [3.603, 7.505, 9.84], [8.235, 0.916, 14.409], [5.534, 3.272, 6.495], [7.371, 6.429, 14.232], [0.074, 8.82, 5.793], [6.182, 8.06, 8.429], [6.534, 6.389, 6.402], [7.602, 4.289, 5.217], [2.514, 9.981, 5.886], [3.943, 3.288, 6.139], [4.941, 0.695, 10.152], [9.007, 8.393, 5.995], [5.18, 0.179, 11.689], [3.984, 0.674, 7.744], [2.973, 6.073, 6.307], [8.116, 2.613, 7.12], [3.692, 1.853, 5.384], [0.186, 2.384, 10.693], [1.535, 4.624, 9.367], [9.042, 3.619, 7.968], [3.614, 4.779, 5.485], [7.008, 1.477, 5.184], [5.636, 6.75, 11.045], [8.846, 6.849, 5.443], [2.408, 5.315, 11.559], [8.621, 5.852, 13.344], [8.65, 8.45, 7.594], [5.913, 5.393, 8.701], [3.546, 0.603, 9.315], [8.344, 1.278, 10.754], [9.112, 2.647, 10.796], [1.573, 1.78, 11.176], [6.297, 5.479, 10.324], [7.848, 5.696, 10.724], [10.428, 8.278, 18.119], [7.038, 2.917, 5.954], [7.8, 9.46, 9.907], [1.665, 5.462, 7.058], [2.184, 2.792, 12.332], [0.353, 6.013, 23.809], [4.721, 0.864, 17.981], [0.708, 5.165, 18.7], [7.993, 7.754, 21.801], [5.272, 0.759, 21.996], [9.775, 2.367, 20.104], [8.037, 2.503, 23.755], [9.712, 9.528, 20.173], [0.347, 2.513, 23.814], [1.062, 0.501, 16.569], [0.822, 8.01, 19.976], [6.515, 5.91, 17.611], [1.415, 7.748, 16.81], [0.346, 9.516, 23.816], [6.745, 4.254, 23.382], [5.942, 7.932, 19.737], [4.628, 9.456, 20.22], [1.774, 9.684, 19.927], [1.824, 1.41, 18.309], [5.652, 5.98, 20.24], [7.993, 4.252, 21.797], [8.037, 9.499, 23.761], [5.272, 4.259, 21.992], [1.495, 7.764, 23.387], [0.022, 0.761, 21.998], [0.558, 0.726, 19.741], [2.743, 7.77, 21.8], [2.141, 4.069, 19.257], [9.344, 3.363, 14.889], [7.993, 0.751, 21.802], [5.272, 7.762, 21.994], [7.673, 4.504, 18.688], [0.61, 4.178, 15.707], [0.02, 7.764, 22.0], [4.157, 2.51, 22.282], [6.743, 7.754, 23.385], [2.223, 3.545, 16.488], [3.19, 1.174, 15.811], [1.493, 0.764, 23.39], [8.042, 5.998, 23.756], [9.408, 2.508, 22.284], [4.518, 2.521, 20.14], [5.596, 2.507, 23.809], [2.788, 9.515, 23.76], [0.827, 1.23, 14.738], [9.872, 0.64, 17.945], [6.004, 4.005, 19.88], [8.601, 9.133, 18.255], [8.658, 2.7, 18.449], [7.682, 7.335, 18.637], [0.458, 9.274, 15.698], [5.611, 0.703, 19.791], [2.744, 4.262, 21.796], [2.794, 6.014, 23.751], [2.791, 2.517, 23.758], [9.41, 6.008, 22.283], [7.968, 9.39, 16.463], [7.613, 2.308, 16.622], [5.138, 4.332, 18.089], [9.406, 9.511, 22.287], [6.742, 0.754, 23.387], [1.932, 6.894, 18.643], [5.6, 6.008, 23.806], [4.16, 6.011, 22.278], [5.227, 7.378, 17.992], [0.022, 4.259, 21.998], [10.258, 6.108, 20.148], [6.989, 9.792, 19.32], [1.498, 4.261, 23.385], [4.156, 9.511, 22.285], [5.595, 9.507, 23.813], [2.743, 0.768, 21.803], [2.607, 7.205, 15.241], [10.154, 3.726, 17.589], [7.076, 9.712, 14.838], [2.65, 9.494, 17.093], [6.066, 5.646, 13.497], [6.495, 3.084, 13.959], [0.255, 9.938, 13.546], [7.174, 7.973, 14.006], [7.95, 2.458, 14.983], [3.242, 3.003, 18.149], [0.523, 5.932, 16.636], [2.701, 9.646, 13.985], [2.754, 1.169, 13.741], [7.015, 2.163, 19.555], [8.726, 3.592, 12.055], [1.333, 4.71, 13.92], [0.893, 7.984, 13.19], [4.046, 10.47, 16.663], [5.569, 4.128, 12.994], [4.642, 9.173, 11.636], [4.464, 1.121, 12.759], [5.198, 9.841, 15.645], [3.907, 4.125, 13.466], [2.467, 7.988, 13.743]]}, "structure_after_r2SCAN": {"cell_angstrom": [10.5, 10.5, 29.0], "elements": "O O Si O O Si O O O O Si Si O Si O O Si Si Si O Si O O O Si Si O O O O Si Si O O O O Si O O O O O Si O Si Si O Si O O O O Si O O O O O O O O Si O Si Si Si O O Si O O O O O Hf O O O O O O Hf Hf Hf Hf O Hf Hf O O O O O O O Hf O Hf O O O O O O Hf O Hf Hf O O Hf O Hf O O O O O Hf Hf Hf O O Hf O O O Hf O O O Hf Hf O O Hf O O O O Hf Hf O O O O Sc O O O Sc O V Sc O O Sc O O O O V V O O O O V", "tags": "100111001101111001110010100101000110100000010100001100010110011111110101211221212111122111112222212112211222112221221111111122221112212212112222111111111111111111111111", "positions_angstrom": [[10.389, 5.47, 11.27], [4.109, 6.675, 7.313], [1.584, 4.051, 7.837], [9.233, 9.65, 12.286], [5.785, 4.13, 11.156], [1.272, 5.711, 10.502], [2.352, 7.379, 5.56], [8.678, 5.124, 7.454], [2.631, 1.778, 9.904], [8.658, 3.436, 9.489], [1.629, 8.667, 6.281], [8.928, 5.198, 11.84], [7.26, 5.912, 15.651], [2.285, 8.273, 9.368], [6.732, 10.397, 12.17], [1.655, 8.47, 7.907], [7.398, 9.168, 8.37], [4.408, 7.647, 11.252], [8.123, 10.223, 11.308], [1.464, 0.44, 12.06], [3.836, 0.393, 6.138], [2.869, 3.189, 7.369], [3.648, 7.146, 12.591], [0.127, 3.354, 7.672], [2.415, 4.327, 12.774], [7.943, 5.652, 6.09], [7.91, 9.407, 5.27], [2.662, 9.809, 9.71], [6.96, 10.434, 7.449], [1.214, 7.287, 10.1], [5.672, 6.67, 7.733], [6.789, 10.482, 5.829], [5.194, 10.15, 5.588], [3.648, 7.5, 9.818], [8.37, 0.897, 14.253], [5.534, 3.272, 6.495], [7.337, 6.405, 14.125], [0.074, 8.82, 5.793], [6.182, 8.06, 8.429], [6.534, 6.389, 6.402], [7.602, 4.289, 5.217], [2.514, 9.981, 5.886], [3.943, 3.288, 6.139], [5.012, 0.647, 10.105], [9.007, 8.393, 5.995], [5.201, 0.161, 11.66], [3.984, 0.674, 7.744], [2.973, 6.073, 6.307], [8.116, 2.613, 7.12], [3.692, 1.853, 5.384], [0.192, 2.304, 10.568], [1.546, 4.61, 9.357], [9.042, 3.619, 7.968], [3.614, 4.779, 5.485], [7.008, 1.477, 5.184], [5.711, 6.766, 11.015], [8.846, 6.849, 5.443], [2.48, 5.282, 11.498], [8.63, 5.862, 13.281], [8.65, 8.45, 7.594], [5.913, 5.393, 8.701], [3.588, 0.592, 9.317], [8.357, 1.24, 10.822], [9.133, 2.604, 10.776], [1.57, 1.749, 11.137], [6.328, 5.468, 10.307], [7.886, 5.654, 10.678], [10.429, 8.29, 17.952], [7.038, 2.917, 5.954], [7.815, 9.449, 9.899], [1.665, 5.462, 7.058], [2.087, 2.79, 12.309], [0.2, 6.075, 23.618], [4.796, 0.939, 17.812], [0.677, 5.205, 18.584], [7.84, 7.816, 21.609], [5.12, 0.821, 21.804], [9.728, 2.429, 19.927], [7.885, 2.564, 23.563], [9.637, 9.586, 19.988], [0.195, 2.575, 23.623], [1.137, 0.511, 16.491], [0.743, 8.051, 19.851], [6.476, 5.973, 17.496], [1.505, 7.76, 16.754], [0.193, 9.578, 23.624], [6.593, 4.315, 23.19], [5.95, 8.018, 19.573], [4.615, 9.533, 20.048], [1.706, 9.714, 19.791], [1.857, 1.43, 18.214], [5.774, 6.042, 20.016], [7.84, 4.313, 21.605], [7.885, 9.561, 23.569], [5.12, 4.32, 21.8], [1.342, 7.826, 23.195], [-0.13, 0.823, 21.807], [0.527, 0.774, 19.613], [2.59, 7.832, 21.608], [2.135, 4.109, 19.052], [9.403, 3.361, 14.762], [7.84, 0.812, 21.611], [5.12, 7.824, 21.802], [7.656, 4.538, 18.498], [0.642, 4.188, 15.606], [-0.132, 7.825, 21.808], [4.004, 2.571, 22.09], [6.591, 7.816, 23.193], [2.228, 3.409, 16.28], [3.26, 1.133, 15.69], [1.34, 0.825, 23.198], [7.89, 6.06, 23.564], [9.256, 2.57, 22.092], [4.48, 2.566, 19.958], [5.444, 2.569, 23.618], [2.636, 9.577, 23.568], [0.876, 1.179, 14.635], [9.919, 0.647, 17.771], [5.986, 4.052, 19.728], [8.61, 9.172, 18.033], [8.625, 2.757, 18.274], [7.678, 7.401, 18.441], [0.58, 9.264, 15.598], [5.631, 0.759, 19.661], [2.591, 4.324, 21.604], [2.641, 6.076, 23.559], [2.638, 2.579, 23.566], [9.258, 6.07, 22.091], [8.089, 9.369, 16.187], [7.653, 2.243, 16.454], [5.105, 4.382, 17.947], [9.254, 9.572, 22.095], [6.589, 0.816, 23.195], [1.922, 6.926, 18.598], [5.447, 6.069, 23.614], [4.008, 6.072, 22.086], [5.196, 7.467, 17.851], [-0.13, 4.32, 21.806], [10.171, 6.154, 19.995], [6.978, 9.864, 19.069], [1.345, 4.323, 23.193], [4.003, 9.573, 22.093], [5.443, 9.569, 23.621], [2.591, 0.83, 21.611], [2.734, 7.21, 15.205], [10.152, 3.776, 17.447], [7.126, 9.694, 14.603], [2.753, 9.494, 17.035], [6.069, 5.535, 13.408], [6.534, 2.977, 13.828], [0.302, 9.887, 13.53], [7.046, 7.918, 13.831], [8.031, 2.42, 14.824], [3.271, 3.023, 18.003], [0.642, 5.941, 16.538], [2.796, 9.631, 13.888], [2.77, 1.164, 13.676], [7.006, 2.237, 19.406], [8.799, 3.574, 12.027], [1.372, 4.81, 13.845], [0.978, 7.942, 13.154], [4.139, 10.46, 16.553], [5.572, 4.024, 12.911], [4.633, 9.168, 11.623], [4.486, 1.17, 12.659], [5.294, 9.85, 15.524], [3.915, 4.02, 13.407], [2.554, 7.966, 13.704]]}, "run_times": ["melt and quench of 2 cells with the learned potential PET-MAD, 64 runs (168 atoms): 1,994 to 5,073 s each on 4 vCPUs (AMD EPYC, Intel Xeon).", "r²SCAN relaxation, 128 runs (168 atoms): 128 to 999 s each on 16 vCPUs (AMD EPYC, Intel Xeon).", "HSE06 single point, 4 runs (168 atoms): 721 to 1,553 s each on 16 vCPUs (AMD EPYC, Intel Xeon)."]}